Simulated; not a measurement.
{"formula": "SrRuO3", "space_group": "Cmcm", "property": "band gap", "method": {"name": "HSE06, without phonons or spin–orbit coupling", "program": "dft", "known_error": "In our one test on a magnet of a 4d or 5d metal HSE06's gap was about 2 eV wider than the measured one, and in 44 magnetic insulators of 3d metals it missed by 0.7 eV on average."}, "notes": ["Whether the gap is direct is judged in the zone of the magnetic cell, which is twice as large as the crystal's primitive cell and folds its bands.", "The remaining notes are on the crystal's structure and ground state.", "r²SCAN can choose the wrong magnetic order, or give one to a crystal that really has none."], "caution": "Some of these results are doubtful; see the notes after them.", "values": {"band_gap_eV": 1.93, "gap_type": "indirect", "least_direct_gap_eV": 1.96}, "measured": ["Measured on SrRuO3 (Pnma): band gap 0 eV (a metal, no gap).", "Measured on SrRuO3 (phase not stated): band gap 0 eV (metallic, no gap)."], "structure": {"cell": {"a": 3.203, "b": 10.173, "c": 7.458}, "sites": [["Sr", "4c", 0, 0.2497, 0.25], ["Ru", "4a", 0, 0, 0], ["O", "4c", 0, 0.9441, 0.25], ["O", "8f", 0, 0.3784, 0.5447]], "relaxed_in": "r²SCAN", "starting_structure": "a calculated one from the Materials Project"}, "ground_state": {"method": "r²SCAN", "program": "dft", "energy_above_hull_meV_per_atom": 33, "band_gap_eV": 0.53, "magnetic_order": "antiferromagnetic"}, "notes_on_the_results": {"notes": ["HSE06 can hold up moments and open a false gap in a compound of a 4d or 5d metal that is really a metal, as many ruthenates and molybdates are.", "The remaining notes are on the crystal's structure and ground state.", "The crystal lies 33 meV per atom above another structure of this formula, one from the Materials Project in space group Pnma.", "The ground state leaves out spin–orbit coupling, which is strong on Ru, and can change or remove the moments, and with them the order and any gap."]}, "run_times": {"this_property": ["HSE06 single point with band energies, 2 runs (20 atoms, 36 k-points, spin-polarised): 49 s (bands at 1 k-point) and 74 s (bands at 11 k-points) on 16 vCPUs (AMD EPYC)."]}}